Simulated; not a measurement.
{"formula": "Cd2SnGeP4", "space_group": "I-4", "property": "dielectric response", "method": {"name": "r²SCAN perturbation theory, at 0 K", "program": "dft", "known_error": "In our tests against measurements, in r²SCAN, electronic permittivities of main-group and closed-shell compounds were typically 4% too high (65 crystals), and static ones under 20 were 4% off (85, mostly measured at room temperature)."}, "notes": ["In our tests on crystals that have gaps under 1.5 eV and no Pb or Bi, the electronic permittivity was up to 40% off.", "The indices and the reflectance, at normal incidence, hold well below the gap and above the vibrations, and the polarisability is by Clausius and Mossotti's relation. A single permittivity is a mean over directions, and the single index and the reflectance follow from the mean electronic permittivity. The principal indices are listed lowest first, and the birefringence is their spread.", "Tensors have x along a and y in the plane of a and b, and a Born tensor is that of the atom at its site's listed position, with a row for each direction of the field. An element's sites are numbered in the structure's order.", "The listed frequencies are harmonic, at Γ and transverse, with each degenerate set given once. Stability away from Γ wasn't calculated.", "The static permittivity is for a cell that keeps its shape, so it leaves out any part from a piezoelectric strain.", "The values leave out spin–orbit coupling."], "caution": "Some of these results are doubtful; see the notes after them.", "structure": {"cell": {"a": 5.844, "c": 11.229}, "sites": [["Cd", "2a", 0, 0, 0], ["Cd", "2c", 0, 0.5, 0.25], ["Sn", "2b", 0, 0, 0.5], ["Ge", "2d", 0, 0.5, 0.75], ["P", "8g", 0.2293, 0.2649, 0.6309]], "relaxed_in": "r²SCAN", "starting_structure": "a calculated one from the Open Quantum Materials Database"}, "values": {"static_permittivity": 13.5, "electronic_permittivity": 10.8, "ionic_permittivity": 2.66, "refractive_index": 3.29, "principal_refractive_indices": [3.279, 3.279, 3.313], "birefringence": 0.035, "reflectance_below_the_gap": 0.285, "electronic_polarisability_Å3_per_formula_unit": 35.1, "static_permittivity_tensor": [[13.5, 0, 0], [0, 13.5, 0], [0, 0, 13.5]], "electronic_permittivity_tensor": [[10.7, 0, 0], [0, 10.7, 0], [0, 0, 11.0]], "born_charges_e": [{"site": "Cd1", "mean": 2.03, "tensor": [[2.1, 0.02, 0], [-0.02, 2.1, 0], [0, 0, 1.91]]}, {"site": "Cd2", "mean": 2.07, "tensor": [[2.25, -0.1, 0], [0.1, 2.25, 0], [0, 0, 1.7]]}, {"site": "Sn", "mean": 2.66, "tensor": [[2.58, -0.24, 0], [0.24, 2.58, 0], [0, 0, 2.83]]}, {"site": "Ge", "mean": 2.32, "tensor": [[2.28, 0.39, 0], [-0.39, 2.28, 0], [0, 0, 2.4]]}, {"site": "P", "mean": -2.27, "tensor": [[-2.22, 0.1, 0.13], [0.14, -2.39, -0.26], [0.12, -0.13, -2.21]]}], "infrared_active_frequencies_cm-1": [62, 79, 83, 105, 163, 197, 278, 279, 320, 349, 356, 366], "permittivity_that_each_adds": [0.01, 0.0, 0.01, 0.09, 0.28, 0.04, 0.38, 0.6, 0.75, 0.0, 0.33, 0.18], "other_optical_frequencies_cm-1": [288, 302, 338], "highest_polar_longitudinal_frequency_cm-1": 377}, "ground_state": {"method": "r²SCAN", "program": "dft", "energy_above_hull_meV_per_atom": 4, "magnetic_order": "none"}, "notes_on_the_results": {"notes": ["The k-mesh may be coarse for the vibrations. It wasn't refined further, since a small error in their forces would change the static permittivity by under 4%.", "The least direct gap is only 1.01 eV in r²SCAN, whose gaps are usually too narrow, so the electronic permittivity and the figures that follow from it may be too large. In our tests r²SCAN's ε∞ was 7% above measurement in GaAs, but 29% in Cu₂O, whose band edge has d states.", "Of the 2.66 that the ions add to the mean permittivity, 0.75 comes from the vibration at 320 cm⁻¹ (kinetic energy 78% P and 13% Sn), 0.60 from that at 279 cm⁻¹ (82% P) and 0.38 from that at 278 cm⁻¹ (86% P and 13% Cd). The lowest vibration that adds 0.1 or more is at 163 cm⁻¹ (38% Ge, 35% Cd, 17% Sn and 10% P), and adds 0.28. The polar vibrations' mean frequency, weighted by what each adds and taken over inverse squares, is 246 cm⁻¹. That leaves out those under 105 cm⁻¹, which together add only 0.03.", "The lowest optical vibration's kinetic energy is 76% Cd and 13% P, and the highest one's 82% P and 15% Ge.", "The remaining notes are on the crystal's structure and ground state.", "At its size, the gap in r²SCAN is typically 20 to 40% too narrow, by our tests, and can be under half the real one."]}, "run_times": {"this_property": ["r²SCAN DFPT Γ-point phonons, permittivity and Born charges with their ground state (8 atoms, 128 k-points, 1,152-point non-uniform k-mesh for the field's response in a reduced basis): 7.2 min on 16 vCPUs (AMD EPYC)."]}}